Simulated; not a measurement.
{"formula": "CrSe3", "space_group": "P2_1/c", "property": "refractive index and optical absorption", "method": {"name": "r²SCAN+rVV10 by independent particles, moved to HSE06's gap, without excitons, local fields, phonons or spin–orbit coupling", "program": "dft", "known_error": "We have no test on magnets, and in our tests on 54 other crystals with direct gaps over 1.2 eV, it missed the refractive index measured below the gap by 3% on average."}, "notes": ["In a magnet one shift for all transitions is crude, and those within an ion's own shell, which colour many such crystals, are missing. Local fields would lower the index and the absorption most for light polarised perpendicular to its layers. In our tests on four layered semiconductors, that index less the one within the layers was 0.2 to 0.6 too high, so a large birefringence may be half the real one, and a small one many times too small or of the wrong sign.", "HSE06 can open a false gap in a magnetic chalcogenide, pnictide or intermetallic compound of V, Cr, Fe, Co or Ni that is really a metal, or make a real gap far too wide: in one of our tests three times the measured one.", "The onsets share the error of HSE06's gap. In our tests on 44 magnetic insulators of 3d metals, HSE06 missed the measured gap, mostly an edge of absorption, by 0.7 eV on average, and was usually too wide.", "Coordinates of k are in the reciprocal axes of the conventional cell.", "The remaining notes are on the crystal's structure and ground state.", "Without a U, the gap in r²SCAN+rVV10 of a compound with moments on an open d shell can be several times too narrow.", "r²SCAN+rVV10 can choose the wrong magnetic order, or give one to a crystal that really has none."], "caution": "The crystal's structure or ground state is in some doubt; see the notes after the results.", "values": {"refractive_index_at_long_wavelengths": 3.27, "electronic_permittivity": 10.7, "refractive_index_at_589_nm": 4.0, "refractive_index_at_589_nm_by_polarisation": {"nearly perpendicular to the bc plane": 3.25, "along b": 4.19, "at 3° from c": 4.49}, "birefringence_at_long_wavelengths": 0.783, "birefringence_at_589_nm": 1.245, "abbe_number": null, "onset_of_direct_absorption_at_1_per_μm_eV": 1.71, "onset_above_band_gap_eV": 0.17, "onset_of_direct_absorption_at_10_per_μm_eV": 1.95, "direct_absorption_at_589_nm_per_μm": 16, "efficiency_of_an_ideal_solar_cell_0.5_μm_thick_by_direct_absorption_percent": 25.1}, "structure": {"cell": {"a": 7.387, "b": 10.337, "c": 10.54, "beta": 117.99}, "sites": [["Cr", "4e", 0.0012, 0.0002, 0.1721], ["Cr", "4e", 0.0119, 0.2224, 0.5039], ["Se", "4e", 0.2265, 0.5901, 0.574], ["Se", "4e", 0.2149, 0.6121, 0.2333], ["Se", "4e", 0.2166, 0.6123, 0.909], ["Se", "4e", 0.2584, 0.1786, 0.927], ["Se", "4e", 0.2584, 0.1807, 0.2442], ["Se", "4e", 0.2874, 0.0458, 0.5948]], "relaxed_in": "r²SCAN+rVV10", "starting_structure": "a guess, made by putting other elements into another crystal's structure, and relaxing or resizing it with learned potentials"}, "ground_state": {"method": "r²SCAN+rVV10", "program": "dft", "energy_above_hull_meV_per_atom": 4, "magnetic_order": "antiferromagnetic"}, "notes_on_the_results": {"notes": ["Every transition is moved up by 0.63 eV, which makes the least direct gap 1.71 eV, as in HSE06. The band gap in HSE06 is 1.54 eV, and without phonons nothing is absorbed between the two.", "The transition across r²SCAN+rVV10's least direct gap, at a point near k = (0.28, 0.18, −0.02), is weak: its Kane energy 2|p|²/m is 0.09 eV, as a mean over polarisations. The first transition at that point whose mean Kane energy is 1 eV or more lies 1.42 eV higher.", "Some polarisation reaches 1 per μm at 1.71 eV, and at 1.87 eV all of them do, a spread of 0.16 eV. The first polarisation lies along b and the last at 10° from c, 90° apart.", "Up to 9 eV, the mean ε₂, smoothed by 0.1 eV, has a peak of 13 at 3.7 eV.", "Light of 589 nm lies above the direct gap, so the index there is the real part of a complex one, which we haven't tested and which can change fast with the wavelength. The mean index doesn't rise from 656 nm to 486, where it is 4.10 and 3.73, so it has no Abbe number.", "Sunlight (AM1.5G) offers 27.5 mA/cm² above the band gap of 1.54 eV, of which a film 500 nm thick on a mirror, with no reflection at its front, absorbs 22.0 by direct transitions. With only the radiative loss of a perfect absorber with that gap, a film's efficiency would be 25.1%.", "The remaining notes are on the crystal's structure and ground state.", "Against the structure on which the magnetic orders were first compared, the lowest one's relaxation strains the crystal by up to 2.3% and shifts atoms by up to 0.10 Å."]}, "run_times": {"this_property": ["HSE06 single point with band energies (32 atoms, 12 k-points, bands at 12 k-points, spin-polarised): 2.4 min on 32 vCPUs (Intel Xeon).", "r²SCAN+rVV10 single point with independent-particle optics (32 atoms, 60 k-points, 421 bands, k·p interpolation between the k-points, spin-polarised): 4.9 min on 16 vCPUs (Intel Xeon).", "r²SCAN+rVV10 single point with independent-particle optics (32 atoms, 60 k-points, 1 k-point for the optics, 86 empty bands, spin-polarised): 3.5 min on 16 vCPUs (Intel Xeon).", "Together these used 3.5 vCPU-hours."]}}